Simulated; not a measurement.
{"material": "amorphous Al₄₅Ti₂₁Zr₂₁Hf₁₃ oxide", "family": "amorphous high-κ oxides", "design": {"base": "Al", "second": "Zr", "second_percent": 21, "third": "Hf", "third_percent": 13, "fourth": "Ti", "fourth_percent": 21, "nitrogen": 0}, "nominal_atomic_percent": {"Al": 16.22, "Hf": 4.68, "O": 63.96, "Ti": 7.57, "Zr": 7.57}, "method": "One cell of this glass, which learned potentials quenched from the melt and DFT then relaxed. One cell's values scatter about the glass's. Springs kept the hot anions from pairing. So fast a quench leaves more disorder than a real glass has, and the composition may really crystallise or unmix. VASP then calculated the cells in r²SCAN+rVV10 at one k-point, without spin. A cell counts as relaxed if no force is over 0.15 eV/Å. A learned potential proposes how the ions follow a strain or a field, and directions in which it slides are pinned. That can leave one cell's modulus a fifth too high. The moduli are Voigt's averages, an upper bound. Neighbours are counted within 1.32 times the cation's usual distance to its three nearest anions, and their means are over the cations. The mean bond length averages each kind of bond's median. The formation energy is from the elements' crystals and molecules, whose runs had their own cutoff and k-meshes, with no correction. The electrons' responses are plain r²SCAN's. The spectrum is of independent electrons on a finer mesh, with the empty bands raised by HSE06's shift. Tauc's line is fitted where α is 30,000 to 200,000 per cm, and no gap is given where it ends well below the cells' lowest transitions. The index is at 633 nm, from ε∞ in a finite field, with that spectrum's dispersion.", "check_against_measurements": {"summary": "Against measurements on dense films and bulk glasses of oxides and oxynitrides, this method's mean error, and its root-mean-square error in a change, were: density 1% low and 5% (45 cases); Young's modulus 18% low and 21% (29 cases); index 1% high and 3% (34 cases); dielectric constant κ 3% low and 37% (76 cases); Tauc gap 13% low and 23% (31 cases, and 1 with no value). Over amorphous materials of all sorts, they were 1% high and 2% for 50 bond lengths, and 1% high and 13% for 53 coordination numbers. No formation energy or thermal conductivity was compared.", "properties": {"density": {"bar": "met", "least_change_taken_as_resolved": "12%"}, "Young's modulus": {"bar": "missed, with an error in a change of 21% (23% among films), against a bar of 11% and 64% for predicting no change", "least_change_taken_as_resolved": "26%"}, "refractive index": {"bar": "missed, with an error in a change of 4.1% among films, against a bar of 3.5% and 19% for predicting no change", "least_change_taken_as_resolved": "7%"}, "dielectric constant κ": {"bar": "missed, with an error in a change of 37% (45% among films), against a bar of 15% and 90% for predicting no change", "least_change_taken_as_resolved": "57%"}, "Tauc gap": {"bar": "missed, with an error in a change of 23%, against a bar of 9% and 39% for predicting no change", "least_change_taken_as_resolved": "26%"}, "mean bond length": {"bar": "missed, with an error in a change of 2.7% among films, against a bar of 2% and 22% for predicting no change", "least_change_taken_as_resolved": "4%"}, "mean coordination number": {"bar": "missed, with an error in a change of 13% (15% among films), against a bar of 10% and 69% for predicting no change", "least_change_taken_as_resolved": "17%"}}}, "atoms_in_the_cell": {"Al": 16, "Hf": 4, "O": 64, "Ti": 8, "Zr": 8}, "density_g_per_cm3": 4.835, "youngs_modulus_gpa": 150.425, "mean_coordination": 5.528, "mean_bond_length_angstrom": 1.968, "formation_energy_ev_per_atom": -3.402, "bulk_modulus_gpa": 134.722, "shear_modulus_gpa": 57.243, "failures": [], "structure_from_the_learned_potential": {"cubic_cell_side_angstrom": 10.414, "positions_angstrom": {"Al": [[0.774, 5.4, 3.83], [4.763, 6.798, 9.419], [0.251, 0.599, 0.898], [8.767, 5.403, 8.3], [0.4, 8.159, 3.58], [1.628, 6.053, 9.541], [9.334, 0.629, 5.659], [8.893, 4.45, 2.794], [3.532, 7.603, 6.37], [6.456, 4.161, 9.43], [1.403, 3.075, 9.006], [9.662, 4.268, 0.217], [10.133, 3.231, 5.893], [7.641, 3.897, 5.419], [4.671, 10.084, 2.262], [2.803, 9.527, 0.167]], "Hf": [[0.637, 8.238, 7.083], [8.586, 6.693, 5.541], [1.863, 0.961, 4.084], [5.966, 6.826, 3.561]], "O": [[4.912, 0.681, 8.301], [8.273, 6.918, 9.779], [2.571, 2.891, 3.712], [6.814, 5.378, 7.995], [3.46, 8.683, 1.674], [6.014, 3.084, 0.57], [2.35, 4.649, 8.669], [5.727, 5.524, 10.353], [2.986, 1.209, 5.928], [10.323, 5.305, 9.245], [6.879, 7.626, 6.534], [9.016, 0.381, 1.531], [4.045, 0.392, 0.574], [2.832, 9.534, 8.816], [0.865, 3.449, 0.236], [7.627, 7.914, 4.215], [9.626, 8.294, 2.243], [7.009, 5.232, 2.455], [3.715, 4.11, 6.084], [10.096, 10.082, 7.0], [7.377, 10.07, 7.318], [8.228, 4.074, 9.5], [5.743, 0.935, 5.609], [1.043, 9.486, 0.531], [2.701, 1.886, 8.996], [4.691, 6.344, 2.134], [1.152, 6.545, 0.856], [1.636, 6.89, 3.383], [6.979, 7.804, 1.715], [8.887, 4.613, 6.539], [7.593, 1.325, 9.308], [9.453, 5.832, 3.907], [6.423, 0.334, 1.886], [6.872, 5.481, 5.015], [6.147, 3.296, 6.055], [5.57, 8.991, 3.551], [8.714, 3.329, 4.247], [0.924, 4.474, 5.293], [5.811, 8.162, 9.462], [1.051, 9.709, 3.694], [3.567, 3.07, 0.821], [9.19, 7.042, 7.449], [4.577, 6.746, 5.118], [2.312, 8.953, 6.312], [3.23, 6.749, 10.216], [1.303, 1.443, 2.026], [9.108, 5.67, 1.25], [0.92, 7.619, 8.962], [9.023, 9.318, 9.387], [10.37, 1.283, 9.617], [4.317, 6.575, 7.719], [10.202, 7.891, 5.232], [0.206, 1.667, 5.07], [5.39, 3.087, 8.554], [2.909, 4.928, 2.081], [8.772, 3.18, 1.466], [4.662, 9.062, 6.573], [8.183, 10.336, 4.538], [3.918, 0.739, 3.469], [0.783, 3.216, 7.362], [8.635, 1.894, 6.762], [0.409, 4.189, 2.63], [5.141, 3.552, 3.273], [1.986, 6.509, 6.607]], "Ti": [[4.78, 4.323, 1.732], [2.854, 6.825, 1.763], [4.229, 1.924, 9.857], [3.475, 10.34, 7.345], [2.102, 4.664, 6.772], [7.312, 6.268, 0.908], [1.878, 3.268, 1.967], [9.177, 0.518, 8.523]], "Zr": [[6.472, 1.642, 7.432], [7.412, 8.262, 8.396], [6.37, 9.381, 5.487], [4.392, 2.353, 4.778], [5.387, 5.331, 6.525], [7.901, 9.448, 2.685], [10.075, 7.754, 0.26], [7.531, 1.753, 0.87]]}}, "structure_relaxed_by_dft": {"cubic_cell_side_angstrom": 10.408, "positions_angstrom": {"Al": [[0.786, 5.385, 3.82], [4.751, 6.798, 9.413], [0.249, 0.579, 0.911], [8.76, 5.408, 8.302], [0.4, 8.15, 3.578], [1.624, 6.047, 9.539], [9.323, 0.636, 5.649], [8.89, 4.457, 2.794], [3.525, 7.616, 6.361], [6.451, 4.158, 9.42], [1.415, 3.072, 8.996], [9.661, 4.263, 0.22], [10.119, 3.223, 5.887], [7.637, 3.894, 5.423], [4.669, 10.08, 2.261], [2.802, 9.517, 0.178]], "Hf": [[0.632, 8.241, 7.09], [8.589, 6.691, 5.535], [1.87, 0.953, 4.077], [5.969, 6.817, 3.556]], "O": [[4.919, 0.669, 8.311], [8.253, 6.899, 9.765], [2.571, 2.898, 3.705], [6.81, 5.37, 7.991], [3.476, 8.667, 1.67], [6.011, 3.081, 0.568], [2.353, 4.649, 8.665], [5.711, 5.518, 10.338], [2.988, 1.224, 5.928], [10.314, 5.32, 9.252], [6.865, 7.599, 6.535], [9.003, 0.374, 1.526], [4.027, 0.397, 0.581], [2.824, 9.531, 8.82], [0.861, 3.441, 0.226], [7.619, 7.905, 4.215], [9.616, 8.284, 2.247], [7.026, 5.221, 2.453], [3.709, 4.132, 6.08], [10.08, 10.09, 6.996], [7.376, 10.061, 7.308], [8.221, 4.077, 9.502], [5.734, 0.929, 5.612], [1.045, 9.464, 0.547], [2.703, 1.876, 8.961], [4.698, 6.316, 2.137], [1.148, 6.539, 0.867], [1.639, 6.877, 3.385], [6.971, 7.791, 1.714], [8.882, 4.627, 6.539], [7.604, 1.334, 9.289], [9.464, 5.836, 3.903], [6.413, 0.335, 1.873], [6.869, 5.475, 5.002], [6.14, 3.301, 6.058], [5.574, 8.991, 3.539], [8.731, 3.339, 4.258], [0.928, 4.462, 5.288], [5.798, 8.164, 9.454], [1.099, 9.678, 3.675], [3.558, 3.062, 0.809], [9.186, 7.049, 7.451], [4.572, 6.759, 5.111], [2.307, 8.966, 6.311], [3.224, 6.732, 10.216], [1.29, 1.439, 2.033], [9.105, 5.673, 1.247], [0.927, 7.617, 8.962], [9.018, 9.304, 9.386], [10.376, 1.258, 9.626], [4.304, 6.583, 7.713], [10.192, 7.906, 5.233], [0.215, 1.659, 5.072], [5.382, 3.079, 8.554], [2.905, 4.923, 2.057], [8.762, 3.185, 1.471], [4.656, 9.066, 6.58], [8.175, 10.33, 4.534], [3.916, 0.745, 3.465], [0.774, 3.232, 7.363], [8.622, 1.915, 6.736], [0.411, 4.188, 2.616], [5.134, 3.554, 3.267], [1.969, 6.519, 6.603]], "Ti": [[4.787, 4.31, 1.717], [2.853, 6.806, 1.76], [4.226, 1.918, 9.842], [3.465, 10.346, 7.351], [2.091, 4.674, 6.763], [7.306, 6.255, 0.908], [1.88, 3.258, 1.963], [9.18, 0.506, 8.526]], "Zr": [[6.47, 1.64, 7.424], [7.401, 8.253, 8.39], [6.358, 9.368, 5.487], [4.39, 2.36, 4.784], [5.386, 5.349, 6.517], [7.881, 9.437, 2.689], [10.064, 7.732, 0.267], [7.535, 1.748, 0.862]]}}, "run_times": ["melt and quench on the learned potential PET-MAD-S 1.6 (with VASP's single points, to correct its pressure), 6 runs (97 to 100 atoms): 5,589 to 8,372 s each on 4 vCPUs (AMD EPYC).", "r²SCAN+rVV10 relaxation in VASP, 6 runs (97 to 100 atoms): 415 to 787 s each on 16 vCPUs (AMD EPYC, Intel Xeon).", "r²SCAN response to a field in VASP, 4 runs (97 to 100 atoms): 1,367 to 3,340 s each on 16 vCPUs (AMD EPYC).", "r²SCAN+rVV10 force constants in VASP, 4 runs (97 to 100 atoms): 485 to 830 s each on 16 vCPUs (AMD EPYC, Intel Xeon).", "r²SCAN+rVV10 elastic constants in VASP, 6 runs (97 to 100 atoms): 927 to 1,631 s each on 16 vCPUs (AMD EPYC, Intel Xeon).", "HSE06 levels in VASP, 4 runs (97 to 100 atoms): 181 to 382 s each on 16 vCPUs (AMD EPYC, Intel Xeon).", "r²SCAN optical spectrum in VASP, 4 runs (97 to 100 atoms): 880 to 1,158 s each on 16 vCPUs (AMD EPYC)."]}